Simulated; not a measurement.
{"formula": "Ca2Pd4Ga3Ge", "space_group": "P-4m2", "property": "orbital make-up of the electronic states", "method": {"name": "r²SCAN, with Löwdin's projections of the states", "program": "our DFT code", "known_error": "In our tests on 61 crystals, our DFT code and VASP agreed within 0.05 eV on a centre and 1 point on a share nine times in ten, but another choice of orbitals often changes a share by 10 to 60% of itself, and typically moves a centre by 0.1 eV, or by 0.3 for an early metal's d and 0.7 for a metal's p."}, "notes": ["Our DFT code projects the states on free atoms' orbitals, made orthogonal by Löwdin's method, and our own script averages over energy, so counts and shares are approximate.", "A shell's centre is the mean energy of the middle 80% of its filled states, over all its element's atoms, and its marks are the means around their 10% and 90% points. Its count includes its share of the bonds, so a formally empty shell has one too.", "Energies are from the Fermi level, and states are counted down to −12 eV, or −17 for Ga 4s, Ga 4p, Ge 4s and Ge 4p. A shell may have gaps between its marks, so its centre is a mean and needn't be a level. Weight in a distant band can pull a mark far out, and the centre too.", "Densities of states are of both spins, and are converged to about 5%, except beside narrow peaks and in dips. Those at the Fermi level are averaged over about 0.1 eV, so beside a steep edge they take in its tail.", "The rest of the states lies in shells that aren't named, such as most elements' outer s, or in no orbital, as between the atoms. Most metals' empty p shells aren't projected on, so their neighbours' counts and shares take in part of that weight.", "The empty d shell of Ca is projected on for the shares, and not for the counts.", "The d shell of Ca is wide enough to take in part of the neighbours' states, so its weight at the Fermi level can be too high."], "values": {"filled_shells": {"Pd 4d": {"electrons_per_atom": 9.3, "centre_eV": -3.59, "lower_mark_eV": -5.0, "upper_mark_eV": -2.3}, "Ga 4s": {"electrons_per_atom": 1.3, "centre_eV": -6.59, "lower_mark_eV": -8.4, "upper_mark_eV": -1.5}, "Ga 4p": {"electrons_per_atom": 2.3, "centre_eV": -2.93, "lower_mark_eV": -5.9, "upper_mark_eV": -0.4}, "Ge 4s": {"electrons_per_atom": 1.5, "centre_eV": -8.75, "lower_mark_eV": -10.5, "upper_mark_eV": -2.4}, "Ge 4p": {"electrons_per_atom": 3.0, "centre_eV": -3.22, "lower_mark_eV": -6.5, "upper_mark_eV": -0.4}}, "states_at_the_fermi_level_per_eV_per_atom": 0.53, "mean_states_per_eV_per_atom_in_ranges_from_the_fermi_level": {"−1.5 to 0 eV": 0.38, "−0.3 to 0 eV": 0.47, "0 to 0.3 eV": 0.49, "0 to 1.5 eV": 0.43}, "shares_at_the_fermi_level_percent": {"Ga 4p": 35, "Pd 4d": 24, "Ca 3d": 17, "Ge 4p": 10, "Ga 4s": 4, "Ge 4s": 1, "the rest": 9}, "states_at_the_fermi_level_per_eV_per_atom_of_its_element": {"Ca 3d": 0.45, "Pd 4d": 0.32, "Ga 4s": 0.073, "Ga 4p": 0.61, "Ge 4s": 0.051, "Ge 4p": 0.52}}, "structure": {"cell": {"a": 4.254, "c": 10.377}, "sites": [["Ca", "2g", 0, 0.5, 0.2538], ["Pd", "1a", 0, 0, 0], ["Pd", "1b", 0.5, 0.5, 0], ["Pd", "2g", 0, 0.5, 0.6327], ["Ga", "1c", 0.5, 0.5, 0.5], ["Ga", "2g", 0, 0.5, 0.8714], ["Ge", "1d", 0, 0, 0.5]], "relaxed_in": "r²SCAN", "starting_structure": "a calculated one from the Alexandria database"}, "ground_state": {"method": "r²SCAN", "program": "our DFT code", "energy_above_hull_meV_per_atom": 44, "magnetic_order": "none"}, "notes_on_the_results": {"notes": ["Within 1.5 eV of the Fermi level the density of states, per eV and atom and averaged over about 0.1 eV, is highest (0.53) at the Fermi level. Within 1.5 eV of the Fermi level it is lowest (0.29) at −1.40 eV."]}, "run_times": {"this_property": ["Our DFT code, r²SCAN single point with density of states, 2 runs (10 atoms, 256 k-points, 1,792-point k-mesh for the density of states): 35 to 39 s each on 16 vCPUs (AMD EPYC).", "Of these, the runs added for the analysis of the shells (methods run: r²SCAN) used 9.3 vCPU-minutes.", "Of these, the runs added for the analysis of the Fermi level (methods run: r²SCAN) used 10 vCPU-minutes.", "A calculation may also rest on runs that weren't added for it."]}}